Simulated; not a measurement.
{"formula": "Sr3BiAs", "space_group": "Pmmn", "property": "infrared spectrum", "method": {"name": "r²SCAN+rVV10, from the harmonic vibrations at Γ and the Born charges, with the response to a field in r²SCAN", "program": "dft", "known_error": "In our tests of r²SCAN on 200 measured infrared and Raman lines of 41 crystals, half of the frequencies were within 1.6% and nine in ten within 7%, soft ones worst, but no intensity was compared with a measurement."}, "notes": ["By symmetry, the optical modes are 5Ag + B1g + 4B2g + 5B3g, seen in Raman spectra alone; 4B1u + 4B2u + 3B3u, seen in infrared spectra alone; and Au, seen in neither.", "Only a few kinds of bond are examined in naming a mode's motion, so it may also stretch others.", "The lines are at their harmonic, transverse frequencies. Stability away from Γ wasn't calculated. Intensities are areas, averaged over directions and for a mole of the formula as it's written. A relative one has the largest as 100, and is null where symmetry forbids the line. Brackets give the direction of the field that is absorbed. Only the main shares of the kinetic energy are given.", "The values leave out spin–orbit coupling.", "The remaining notes are on the crystal's structure and ground state.", "Without spin–orbit coupling, the gap in r²SCAN+rVV10 of a compound of Pb, Bi or Po can be far wider than the real one, as it is in PbTe and Bi₂Te₃.", "With spin–orbit coupling a gap in r²SCAN+rVV10 is usually too narrow, so it needn't be nearer the real one than the gap without."], "caution": "Some of these results are doubtful; see the notes after them.", "structure": {"origin_choice": 2, "cell": {"a": 4.816, "b": 7.645, "c": 9.748}, "sites": [["Sr", "2a", 0.25, 0.25, 0.0714], ["Sr", "4e", 0.25, 0.012, 0.6596], ["Bi", "2b", 0.25, 0.75, 0.1524], ["As", "2a", 0.25, 0.25, 0.3938]], "relaxed_in": "r²SCAN+rVV10", "starting_structure": "a guess, made by putting other elements into another crystal's structure, and relaxing or resizing it with learned potentials"}, "values": {"infrared_active_lines": 11, "strongest_line_cm-1": 138, "its_intensity_km_per_mol": 309, "total_intensity_km_per_mol": 1044, "highest_polar_longitudinal_frequency_cm-1": 184, "lines": [{"frequency_cm-1": 10, "symmetry": "B2u (∥ b)", "relative_intensity": 27, "raman_active": false, "kinetic_energy": "Sr 79%, Bi 21%"}, {"frequency_cm-1": 36, "symmetry": "B3g", "relative_intensity": null, "raman_active": true, "kinetic_energy": "Bi 59%, Sr 39%"}, {"frequency_cm-1": 55, "symmetry": "Ag", "relative_intensity": null, "raman_active": true, "kinetic_energy": "Bi 80%, Sr 16%"}, {"frequency_cm-1": 55, "symmetry": "B3g", "relative_intensity": null, "raman_active": true, "kinetic_energy": "Sr 81%, Bi 19%"}, {"frequency_cm-1": 61, "symmetry": "B2g", "relative_intensity": null, "raman_active": true, "kinetic_energy": "Bi 77%, Sr 21%"}, {"frequency_cm-1": 69, "symmetry": "B3u (∥ a)", "relative_intensity": 6, "raman_active": false, "kinetic_energy": "Sr 42%, Bi 35%, As 23%", "motion": "stretches Sr–Bi"}, {"frequency_cm-1": 71, "symmetry": "B2u (∥ b)", "relative_intensity": 2, "raman_active": false, "kinetic_energy": "Sr 47%, Bi 37%, As 15%"}, {"frequency_cm-1": 76, "symmetry": "B1u (∥ c)", "relative_intensity": 23, "raman_active": false, "kinetic_energy": "Bi 52%, Sr 42%", "motion": "stretches Sr–Bi"}, {"frequency_cm-1": 79, "symmetry": "B2u (∥ b)", "relative_intensity": 12, "raman_active": false, "kinetic_energy": "Sr 96%", "motion": "stretches Sr–Bi"}, {"frequency_cm-1": 82, "symmetry": "B2g", "relative_intensity": null, "raman_active": true, "kinetic_energy": "Sr 63%, As 35%"}, {"frequency_cm-1": 82, "symmetry": "B3g", "relative_intensity": null, "raman_active": true, "kinetic_energy": "Sr 74%, Bi 22%", "motion": "stretches Sr–Bi"}, {"frequency_cm-1": 83, "symmetry": "Au", "relative_intensity": null, "raman_active": false, "kinetic_energy": "Sr 100%", "motion": "stretches Sr–Bi and Sr–As"}, {"frequency_cm-1": 100, "symmetry": "B1g", "relative_intensity": null, "raman_active": true, "kinetic_energy": "Sr 100%", "motion": "stretches Sr–Bi and Sr–As"}, {"frequency_cm-1": 111, "symmetry": "B3g", "relative_intensity": null, "raman_active": true, "kinetic_energy": "Sr 94%"}, {"frequency_cm-1": 116, "symmetry": "Ag", "relative_intensity": null, "raman_active": true, "kinetic_energy": "As 49%, Sr 37%"}, {"frequency_cm-1": 125, "symmetry": "Ag", "relative_intensity": null, "raman_active": true, "kinetic_energy": "Sr 99%"}, {"frequency_cm-1": 129, "symmetry": "B2g", "relative_intensity": null, "raman_active": true, "kinetic_energy": "Sr 59%, As 27%", "motion": "stretches Sr–Bi and Sr–As"}, {"frequency_cm-1": 130, "symmetry": "B3u (∥ a)", "relative_intensity": 1, "raman_active": false, "kinetic_energy": "Sr 73%, Bi 23%", "motion": "stretches Sr–Bi"}, {"frequency_cm-1": 134, "symmetry": "Ag", "relative_intensity": null, "raman_active": true, "kinetic_energy": "Sr 84%", "motion": "stretches Sr–Bi"}, {"frequency_cm-1": 138, "symmetry": "B2g", "relative_intensity": null, "raman_active": true, "kinetic_energy": "Sr 57%, As 36%", "motion": "stretches Sr–As and Sr–Bi"}, {"frequency_cm-1": 138, "symmetry": "B3u (∥ a)", "relative_intensity": 100, "raman_active": false, "kinetic_energy": "As 59%, Sr 37%", "motion": "stretches Sr–As"}, {"frequency_cm-1": 139, "symmetry": "B1u (∥ c)", "relative_intensity": 2, "raman_active": false, "kinetic_energy": "Sr 85%", "motion": "stretches Sr–Bi"}, {"frequency_cm-1": 144, "symmetry": "B2u (∥ b)", "relative_intensity": 71, "raman_active": false, "kinetic_energy": "As 70%, Sr 30%", "motion": "stretches Sr–As"}, {"frequency_cm-1": 146, "symmetry": "B3g", "relative_intensity": null, "raman_active": true, "kinetic_energy": "As 87%", "motion": "stretches Sr–As"}, {"frequency_cm-1": 153, "symmetry": "B1u (∥ c)", "relative_intensity": 90, "raman_active": false, "kinetic_energy": "As 63%, Sr 36%", "motion": "stretches Sr–As"}, {"frequency_cm-1": 166, "symmetry": "Ag", "relative_intensity": null, "raman_active": true, "kinetic_energy": "Sr 63%, As 37%", "motion": "stretches Sr–As"}, {"frequency_cm-1": 166, "symmetry": "B1u (∥ c)", "relative_intensity": 4, "raman_active": false, "kinetic_energy": "Sr 88%", "motion": "stretches Sr–As"}]}, "ground_state": {"method": "r²SCAN+rVV10", "program": "dft", "energy_above_hull_meV_per_atom": 0, "magnetic_order": "none"}, "notes_on_the_results": {"notes": ["The second strongest line, at 153 cm⁻¹, is 90% as strong as the strongest, so a small error could make them change places.", "The Born charges, as means over directions and each element's atoms, are 2.12 for Sr, −2.94 for Bi and −3.41 for As. A line's dipole needn't follow from the mean Born charges, since their principal values run from 1.26 to 2.52 for Sr.", "The polar mode at 10 cm⁻¹ is so soft that a small error in the forces would move it far.", "The lowest vibration at Γ, at 10 cm⁻¹, is too near zero to tell whether the crystal would distort.", "The remaining notes are on the crystal's structure and ground state.", "Learned potentials relaxed some other structures of this formula and put them higher, and DFT didn't calculate them, so one may still be lower."]}, "run_times": {"this_property": ["r²SCAN+rVV10 finite-difference Γ-point phonons with their ground state, 2 runs (10 atoms): 54 s (60 k-points) and 2.7 min (240 k-points) on 16 vCPUs (AMD EPYC).", "r²SCAN DFPT permittivity and Born charges with their ground state (10 atoms, 60 k-points, 160-point k-mesh for the density and further k-points of its own for the field's response): 1.8 min on 16 vCPUs (AMD EPYC).", "Together these used 85 vCPU-minutes."]}}